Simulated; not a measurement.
{"formula": "YCuOSe", "space_group": "P4/nmm", "property": "infrared spectrum", "method": {"name": "r²SCAN, from the harmonic vibrations at Γ and the Born charges", "program": "dft", "known_error": "In our tests of r²SCAN on 200 measured infrared and Raman lines of 41 crystals, half of the frequencies were within 1.6% and nine in ten within 7%, soft ones worst, but no intensity was compared with a measurement."}, "notes": ["By symmetry, the optical modes are 2A1g + 2B1g + 4Eg, seen in Raman spectra alone; and 3A2u + 3Eu, seen in infrared spectra alone.", "The lines are at their harmonic, transverse frequencies. Stability away from Γ wasn't calculated. Intensities are areas, averaged over directions and for a mole of the formula as it's written. A relative one has the largest as 100, and is null where symmetry forbids the line. Brackets give the direction of the field that is absorbed. Only the main shares of the kinetic energy are given. A line with no motion named may still stretch bonds.", "The remaining notes are on the crystal's structure and ground state.", "r²SCAN puts Cu's and Ag's filled d levels too high, so such a compound's gap is typically 0.6 to 1.1 eV too narrow, and can close."], "structure": {"origin_choice": 2, "cell": {"a": 3.872, "c": 8.737}, "sites": [["Y", "2c", 0.25, 0.25, 0.3723], ["Cu", "2a", 0.75, 0.25, 0], ["O", "2b", 0.75, 0.25, 0.5], ["Se", "2c", 0.25, 0.25, 0.8185]], "relaxed_in": "r²SCAN", "starting_structure": "a calculated one from the Materials Cloud three-dimensional crystals database, as copied in the data set Massive Atomic Diversity"}, "values": {"infrared_active_lines": 6, "strongest_line_cm-1": 373, "its_intensity_km_per_mol": 1388, "total_intensity_km_per_mol": 2609, "highest_polar_longitudinal_frequency_cm-1": 581, "lines": [{"frequency_cm-1": 57, "symmetry": "Eu (⊥ c)", "relative_intensity": 1, "raman_active": false, "kinetic_energy": "Cu 48%, Y 42%"}, {"frequency_cm-1": 73, "symmetry": "Eg", "relative_intensity": null, "raman_active": true, "kinetic_energy": "Cu 60%, Se 39%"}, {"frequency_cm-1": 93, "symmetry": "B1g", "relative_intensity": null, "raman_active": true, "kinetic_energy": "Cu 100%"}, {"frequency_cm-1": 102, "symmetry": "A2u (∥ c)", "relative_intensity": 2, "raman_active": false, "kinetic_energy": "Y 48%, Cu 39%"}, {"frequency_cm-1": 107, "symmetry": "Eu (⊥ c)", "relative_intensity": 18, "raman_active": false, "kinetic_energy": "Se 65%, Cu 26%"}, {"frequency_cm-1": 151, "symmetry": "Eg", "relative_intensity": null, "raman_active": true, "kinetic_energy": "Se 48%, Cu 37%"}, {"frequency_cm-1": 159, "symmetry": "A2u (∥ c)", "relative_intensity": 9, "raman_active": false, "kinetic_energy": "Se 58%, Cu 35%"}, {"frequency_cm-1": 161, "symmetry": "Eg", "relative_intensity": null, "raman_active": true, "kinetic_energy": "Y 84%"}, {"frequency_cm-1": 181, "symmetry": "A1g", "relative_intensity": null, "raman_active": true, "kinetic_energy": "Se 96%"}, {"frequency_cm-1": 245, "symmetry": "A1g", "relative_intensity": null, "raman_active": true, "kinetic_energy": "Y 96%"}, {"frequency_cm-1": 357, "symmetry": "B1g", "relative_intensity": null, "raman_active": true, "kinetic_energy": "O 100%", "motion": "stretches Y–O"}, {"frequency_cm-1": 373, "symmetry": "Eu (⊥ c)", "relative_intensity": 100, "raman_active": false, "kinetic_energy": "O 87%", "motion": "stretches Y–O"}, {"frequency_cm-1": 482, "symmetry": "A2u (∥ c)", "relative_intensity": 58, "raman_active": false, "kinetic_energy": "O 88%", "motion": "stretches Y–O"}, {"frequency_cm-1": 529, "symmetry": "Eg", "relative_intensity": null, "raman_active": true, "kinetic_energy": "O 99%", "motion": "stretches Y–O"}]}, "ground_state": {"method": "r²SCAN", "program": "dft", "energy_above_hull_meV_per_atom": 13, "magnetic_order": "none"}, "notes_on_the_results": {"notes": ["The Born charges, as means over directions and each element's atoms, are 4.43 for Y, 0.85 for Cu, −3.09 for O and −2.18 for Se."]}, "run_times": {"this_property": ["r²SCAN DFPT Γ-point phonons, permittivity and Born charges with their ground state (8 atoms, 100 k-points, further k-points of its own for the field's response): 24 s on 16 vCPUs (AMD EPYC)."]}}